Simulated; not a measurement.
{"formula": "CH3KO4S", "space_group": "P2_1/c", "property": "spin–orbit splittings at the band edges", "method": {"name": "r²SCAN with spin–orbit coupling", "program": "dft", "known_error": "In our tests on 11 semiconductors with no atom heavier than tellurium, r²SCAN's split-off energies were typically 5% under the measured ones (in Carrier and Wei, arXiv:cond-mat/0403409), while its gaps are usually too narrow, and its spin splittings have had only one test against measurement (Sakano et al., arXiv:1205.3005)."}, "notes": ["The bands, and so the gap, were made self-consistent with spin–orbit coupling, with no atom moved.", "The crystal has an inversion, which with time reversal keeps every level twofold, so no band's spins are split.", "Coordinates of k are in the reciprocal axes of the conventional cell.", "The remaining notes are on the crystal's structure and ground state.", "The gap in r²SCAN+rVV10 is typically 20 to 30% too narrow, by our tests."], "structure": {"cell": {"a": 9.024, "b": 6.864, "c": 7.281, "beta": 92.8}, "sites": [["K", "4e", 0.1349, 0.0899, 0.1657], ["H", "4e", 0.4233, 0.5466, 0.3843], ["H", "4e", 0.4738, 0.1131, 0.3108], ["H", "4e", 0.5009, 0.2148, 0.6306], ["C", "4e", 0.4504, 0.6644, 0.2911], ["O", "4e", 0.0795, 0.6939, 0.0519], ["O", "4e", 0.1579, 0.0315, 0.7966], ["O", "4e", 0.2722, 0.0518, 0.5049], ["O", "4e", 0.3165, 0.7379, 0.2001], ["S", "4e", 0.1982, 0.5744, 0.1325]], "relaxed_in": "r²SCAN+rVV10", "starting_structure": "a measured one from the Crystallography Open Database"}, "values": {"r²SCAN_gap_without_the_coupling_eV": 6.49, "r²SCAN_gap_with_the_coupling_eV": 6.49, "valence_top_at": "near k = (0.5, 0.42, 0)", "conduction_bottom_at": "near k = (0.37, 0, 0.12)", "valence_spin_splitting_meV": 0, "valence_spin_splitting_coefficient_α_eV_Å": 0, "conduction_spin_splitting_meV": 0, "conduction_spin_splitting_coefficient_α_eV_Å": 0}, "ground_state": {"method": "r²SCAN+rVV10", "program": "dft", "energy_above_hull_meV_per_atom": 143, "magnetic_order": "none"}, "notes_on_the_results": {"notes": ["Without the coupling, neither edge is a threefold level that lies clear of the other bands, so no split-off energy is given."]}, "run_times": {"this_property": ["r²SCAN single point (40 atoms, 24 k-points): 18 s on 4 vCPUs (AMD EPYC).", "r²SCAN single point (40 atoms, 80 k-points): 11 s on 16 vCPUs (AMD EPYC).", "r²SCAN single point with band energies, 4 runs (40 atoms, 24 k-points): from 11 s (bands at 22 k-points) to 18 s (bands at 69 k-points) on 16 vCPUs (AMD EPYC), summing to 53 s.", "r²SCAN+SOC single point with band energies (40 atoms, 24 k-points, with a search for the band edges over many further k-points): 29 s on 16 vCPUs (AMD EPYC).", "Together these used 26 vCPU-minutes."]}}